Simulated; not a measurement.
{"material": "amorphous SiO₂/largely crystalline HfO₂ with an oxide layer of 75% B and 25% Li", "family": "dipole layers between amorphous silica and largely crystalline hafnia", "design": {"dopant": "Li", "codopant": "B", "share": 75}, "added_cations_1e14_per_cm2": {"B": 5.44, "Li": 1.81}, "method": "Learned potentials made this structure. NEP89 quenched the two films, and PET-MAD relaxed them, and then, with every mass set to 25 u, melted the middle of the stack at 5000 K, held it at 3200 K for 4.5 ps, cooled it to 1400 K in 9 ps and then to 100 K, and relaxed it. r²SCAN at 500 eV (PAW, Γ point, dipole correction) then relaxed it for up to 12 steps, towards 0.12 eV/Å. Atoms tagged 0 stayed where the potentials put them, and those tagged 2 moved as one body. The undoped stacks' and crystalline oxides' values were calculated beforehand in the DFT code, with the same PAW files. A threshold shift is the vacuum step of a blank, which is the same stack with a layer of HfO₂, less this stack's.", "check_against_measurements": "This method missed its check: for six elements, differences between mean shifts were 0.32 V off, where 0.25 was allowed and predicting no change gives 0.44. That supports a large change's direction, and not its size. The other quantities are unchecked. No measured shift was compared for B. No measured shift was compared for Li.", "limits": "There is no silicon channel, gate metal or fixed charge, and the layer was put at the interface by hand. The potentials have no explicit long-range electrostatics. PET-MAD's energies favour large dipoles more than r²SCAN's do, so it probably exaggerates differences between layers. The slab's free faces can set its gap. The melt's height is fixed by an assumed volume for each oxide, which the added thickness mostly repeats.", "note": "This is one small glass. Its step scatters from glass to glass by 0.6 to 1.2 V, depending on the layer, so only the mean of many is a prediction. A state's shares are as the DFT code divides it among the atoms, and another division would give other shares.", "zero_of_the_shifts": "The blank only adds HfO₂ to HfO₂, which should shift nothing, yet its vacuum step lies 0.26 ± 0.05 V from that of the stack with no layer, for an unknown cause. So the zero of these shifts is unsure by about that much, and those from the blank were mostly more negative than the measured ones.", "threshold_shift_of_all_cells_V": {"mean": -0.619, "standard_error": 0.096, "cells": 128, "mean_from_the_stack_with_no_layer": -0.355}, "r2SCAN": {"vacuum_step_hafnia_less_silica_eV": -0.809, "slab_gap_eV": 3.915, "highest_filled_state_shares": {"O": 0.95, "Si": 0.0, "Hf": 0.04, "Li": 0.0, "B": 0.02}, "lowest_empty_state_shares": {"O": 0.41, "Si": 0.0, "Hf": 0.58, "Li": 0.0, "B": 0.0}, "threshold_shift_V": -0.692, "largest_force_left_eV_per_angstrom": 0.11, "dopants": {"B": {"effective_coordination_number": 3.14, "oxygen_bond_angstrom": 1.388, "share_of_its_oxygens_on_Si": 0.31, "share_of_its_oxygens_on_Hf": 0.5}, "Li": {"effective_coordination_number": 3.71, "oxygen_bond_angstrom": 2.158, "share_of_its_oxygens_on_Si": 0.33, "share_of_its_oxygens_on_Hf": 0.56}}, "Si_O_Si_bridges": 45, "oxygens_on_one_Si": 6, "O_O_bonds": 0}, "structure_from_the_learned_potentials": {"cell_angstrom": [10.5, 10.5, 28.0], "elements": "O Si O O O O Si O O O Si O O O Si O O Si O Si O Si O O O Si O Si Si O Si Si O O O O Si O O O O O Si O O O O O Si Si Si Si O O O O O O O O Si O O Si Si Si O O Si O Si O O Hf O Hf Hf Hf Hf O Hf O Hf Hf O O Hf O Hf O Hf O Hf O O Hf O O O Hf O Hf O O O O O O O O O O Hf O O O O O O O O O O O Hf Hf Hf O Hf O O Hf O O O O Hf O Hf O Hf O O O O O O Li B B O B O O B B B Li O O O O", "tags": "010100001001101001000101011101000010001111011110110101011011111010010011112211221221121212112222111112212221122121222111122212211112121112222121111111111111111111", "positions_angstrom": [[2.121, 7.28, 5.014], [6.788, 9.645, 9.337], [10.264, 1.556, 7.749], [4.984, 3.334, 12.89], [2.691, 8.242, 7.504], [8.355, 8.876, 6.569], [4.831, 10.38, 5.898], [0.05, 10.174, 5.789], [7.88, 2.044, 11.198], [6.27, 8.581, 8.137], [0.687, 0.964, 6.526], [2.913, 9.372, 11.252], [1.433, 2.741, 9.681], [10.127, 7.461, 5.386], [1.603, 8.424, 11.069], [0.096, 8.623, 7.801], [5.405, 4.219, 6.164], [5.004, 5.144, 9.995], [1.073, 3.748, 7.354], [0.381, 2.865, 8.509], [3.674, 9.359, 5.32], [8.542, 1.671, 9.749], [3.021, 3.514, 5.491], [8.061, 9.022, 10.2], [0.8, 4.905, 5.031], [6.379, 3.22, 13.683], [7.458, 4.153, 12.836], [4.293, 2.664, 11.626], [0.868, 6.426, 5.598], [4.722, 3.537, 10.284], [1.425, 3.586, 5.779], [3.498, 0.993, 8.121], [4.831, 1.484, 5.424], [4.603, 10.494, 7.491], [7.356, 0.706, 8.994], [6.742, 6.724, 6.407], [9.913, 8.779, 6.339], [4.023, 2.496, 7.723], [3.296, 0.725, 9.645], [1.382, 4.95, 11.111], [8.633, 10.372, 12.415], [8.018, 6.696, 12.469], [6.857, 8.356, 6.651], [3.741, 5.936, 10.708], [1.787, 7.26, 12.166], [9.331, 3.053, 9.236], [6.26, 5.6, 10.918], [1.055, 6.288, 7.217], [2.543, 5.852, 11.82], [6.803, 5.6, 12.45], [1.317, 7.613, 8.107], [9.26, 9.813, 11.0], [0.813, 2.128, 5.376], [0.133, 9.037, 11.316], [2.126, 0.716, 7.268], [4.621, 1.074, 11.717], [2.709, 2.781, 11.881], [6.137, 9.443, 5.655], [9.704, 0.582, 10.109], [1.535, 7.58, 9.682], [4.097, 10.378, 10.769], [9.267, 2.139, 13.663], [2.807, 5.337, 13.313], [5.452, 5.758, 6.778], [8.174, 1.412, 12.678], [3.242, 7.932, 5.986], [4.287, 6.706, 6.171], [5.44, 9.65, 10.259], [4.372, 2.923, 6.18], [5.309, 5.519, 8.384], [1.404, 3.343, 11.173], [6.634, 6.058, 16.018], [4.256, 9.818, 19.403], [6.187, 2.854, 18.938], [2.593, 3.371, 20.964], [4.343, 4.785, 21.45], [2.602, 6.305, 15.051], [9.725, 3.138, 18.85], [4.343, 10.033, 21.464], [6.097, 5.897, 21.17], [7.763, 5.497, 17.611], [9.592, 3.368, 20.968], [0.843, 4.783, 21.45], [4.866, 6.33, 17.438], [2.743, 6.568, 17.314], [2.593, 0.645, 21.168], [0.648, 5.798, 17.53], [4.342, 8.659, 22.936], [3.854, 9.607, 15.663], [7.839, 3.41, 22.923], [2.72, 8.31, 18.823], [4.446, 1.972, 18.875], [9.594, 2.117, 22.552], [2.592, 8.619, 20.98], [4.339, 3.413, 22.921], [0.844, 10.031, 21.464], [0.75, 1.939, 18.747], [7.923, 4.449, 19.373], [6.751, 6.951, 18.507], [9.551, 8.266, 15.86], [4.33, 7.155, 19.284], [7.845, 4.783, 21.454], [0.842, 6.217, 22.981], [9.517, 4.446, 17.221], [4.344, 0.974, 22.981], [6.09, 3.373, 20.966], [6.09, 8.621, 20.981], [1.494, 4.607, 15.926], [7.844, 9.584, 19.182], [0.844, 0.973, 22.982], [0.846, 3.412, 22.921], [7.92, 2.022, 18.332], [2.593, 7.364, 22.56], [9.234, 7.071, 17.513], [7.848, 6.217, 22.984], [9.593, 0.64, 21.173], [6.095, 0.646, 21.17], [0.619, 4.699, 19.238], [2.896, 0.642, 14.857], [0.855, 7.406, 18.833], [1.013, 9.867, 19.409], [9.594, 5.895, 21.166], [9.591, 8.617, 20.979], [4.343, 6.218, 22.98], [5.96, 8.711, 18.905], [7.842, 10.031, 21.466], [6.093, 2.121, 22.551], [5.745, 4.526, 17.994], [2.587, 1.113, 18.526], [1.429, 2.471, 14.818], [4.976, 8.404, 17.106], [2.594, 2.122, 22.55], [9.291, 7.93, 13.894], [2.592, 5.898, 21.165], [4.406, 5.54, 15.596], [9.959, 9.715, 17.116], [9.87, 8.806, 18.884], [7.843, 0.972, 22.986], [9.595, 7.364, 22.56], [0.843, 8.659, 22.936], [6.095, 7.366, 22.561], [6.17, 3.907, 15.113], [7.838, 8.657, 22.937], [5.647, 9.976, 14.952], [0.653, 7.018, 15.668], [2.681, 1.978, 16.787], [6.866, 1.671, 13.601], [10.033, 6.191, 13.288], [10.162, 3.044, 13.234], [5.776, 5.33, 15.028], [0.088, 2.884, 11.956], [6.763, 9.239, 14.842], [3.152, 8.125, 14.688], [6.944, 8.464, 13.692], [8.05, 7.76, 13.36], [2.363, 1.695, 15.499], [1.006, 3.741, 15.0], [8.217, 0.275, 17.326], [0.057, 4.139, 14.032], [2.686, 9.822, 17.409], [5.804, 5.894, 13.682], [7.722, 9.22, 15.827]]}, "structure_after_r2SCAN": {"cell_angstrom": [10.5, 10.5, 28.0], "elements": "O Si O O O O Si O O O Si O O O Si O O Si O Si O Si O O O Si O Si Si O Si Si O O O O Si O O O O O Si O O O O O Si Si Si Si O O O O O O O O Si O O Si Si Si O O Si O Si O O Hf O Hf Hf Hf Hf O Hf O Hf Hf O O Hf O Hf O Hf O Hf O O Hf O O O Hf O Hf O O O O O O O O O O Hf O O O O O O O O O O O Hf Hf Hf O Hf O O Hf O O O O Hf O Hf O Hf O O O O O O Li B B O B O O B B B Li O O O O", "tags": "010100001001101001000101011101000010001111011110110101011011111010010011112211221221121212112222111112212221122121222111122212211112121112222121111111111111111111", "positions_angstrom": [[2.121, 7.28, 5.014], [6.829, 9.616, 9.343], [10.264, 1.556, 7.749], [5.123, 3.261, 12.954], [2.691, 8.242, 7.504], [8.355, 8.876, 6.569], [4.831, 10.38, 5.898], [0.05, 10.174, 5.789], [8.031, 1.895, 11.222], [6.27, 8.581, 8.137], [0.687, 0.964, 6.526], [2.959, 9.344, 11.221], [1.468, 2.816, 9.666], [10.127, 7.461, 5.386], [1.684, 8.351, 11.06], [0.096, 8.623, 7.801], [5.405, 4.219, 6.164], [5.114, 5.119, 10.006], [1.073, 3.748, 7.354], [0.381, 2.865, 8.509], [3.674, 9.359, 5.32], [8.629, 1.579, 9.748], [3.021, 3.514, 5.491], [8.098, 8.961, 10.179], [0.8, 4.905, 5.031], [6.591, 3.124, 13.61], [7.6, 4.018, 12.642], [4.462, 2.651, 11.641], [0.868, 6.426, 5.598], [4.969, 3.498, 10.31], [1.425, 3.586, 5.779], [3.498, 0.993, 8.121], [4.831, 1.484, 5.424], [4.603, 10.494, 7.491], [7.414, 0.662, 8.985], [6.742, 6.724, 6.407], [9.913, 8.779, 6.339], [4.023, 2.496, 7.723], [3.324, 0.723, 9.649], [1.366, 4.916, 11.333], [8.795, 10.241, 12.414], [8.337, 6.555, 12.402], [6.857, 8.356, 6.651], [3.763, 5.803, 10.657], [1.927, 7.214, 12.168], [9.363, 3.008, 9.272], [6.335, 5.67, 10.936], [1.055, 6.288, 7.217], [2.664, 5.793, 11.861], [7.052, 5.538, 12.405], [1.317, 7.613, 8.107], [9.336, 9.708, 10.966], [0.813, 2.128, 5.376], [0.193, 8.91, 11.289], [2.126, 0.716, 7.268], [4.696, 1.046, 11.703], [2.88, 2.846, 11.812], [6.137, 9.443, 5.655], [9.79, 0.465, 10.052], [1.582, 7.508, 9.671], [4.14, 10.366, 10.76], [9.444, 1.958, 13.724], [3.086, 5.315, 13.317], [5.452, 5.758, 6.778], [8.346, 1.272, 12.698], [3.242, 7.932, 5.986], [4.287, 6.706, 6.171], [5.479, 9.634, 10.25], [4.372, 2.923, 6.18], [5.309, 5.519, 8.384], [1.494, 3.302, 11.201], [7.17, 5.844, 16.063], [4.859, 9.604, 19.47], [6.787, 2.635, 19.016], [3.208, 3.161, 21.036], [4.959, 4.576, 21.522], [3.132, 6.152, 15.127], [10.316, 2.936, 18.926], [4.958, 9.823, 21.536], [6.713, 5.688, 21.242], [8.328, 5.275, 17.654], [10.207, 3.158, 21.04], [1.458, 4.573, 21.522], [5.426, 6.105, 17.519], [3.308, 6.328, 17.426], [3.208, 0.436, 21.24], [1.223, 5.596, 17.615], [4.957, 8.449, 23.008], [4.425, 9.406, 15.738], [8.454, 3.2, 22.995], [3.313, 8.092, 18.897], [5.046, 1.767, 18.959], [10.209, 1.907, 22.624], [3.208, 8.41, 21.052], [4.955, 3.204, 22.993], [1.459, 9.821, 21.536], [1.352, 1.752, 18.85], [8.522, 4.254, 19.435], [7.347, 6.738, 18.545], [10.136, 8.038, 15.921], [4.933, 6.937, 19.367], [8.46, 4.573, 21.526], [1.458, 6.008, 23.053], [10.099, 4.234, 17.294], [4.959, 0.764, 23.053], [6.705, 3.163, 21.038], [6.706, 8.411, 21.053], [1.966, 4.438, 15.908], [8.445, 9.364, 19.259], [1.459, 0.763, 23.054], [1.461, 3.202, 22.993], [8.525, 1.807, 18.428], [3.209, 7.154, 22.632], [9.814, 6.852, 17.554], [8.464, 6.007, 23.056], [10.208, 0.43, 21.245], [6.71, 0.436, 21.242], [1.216, 4.503, 19.308], [3.457, 0.451, 14.942], [1.434, 7.208, 18.914], [1.634, 9.673, 19.472], [10.21, 5.686, 21.238], [10.206, 8.407, 21.051], [4.958, 6.009, 23.052], [6.56, 8.487, 18.976], [8.457, 9.821, 21.538], [6.709, 1.911, 22.623], [6.344, 4.294, 18.054], [3.176, 0.899, 18.61], [1.906, 2.226, 14.937], [5.534, 8.171, 17.185], [3.209, 1.912, 22.622], [9.714, 7.462, 14.009], [3.207, 5.688, 21.237], [4.91, 5.357, 15.677], [10.552, 9.498, 17.181], [10.48, 8.618, 18.945], [8.459, 0.762, 23.058], [10.21, 7.154, 22.632], [1.459, 8.449, 23.008], [6.71, 7.156, 22.633], [6.607, 3.77, 15.062], [8.454, 8.448, 23.009], [6.236, 9.825, 15.107], [1.303, 6.938, 15.804], [3.242, 1.777, 16.876], [7.012, 1.561, 13.549], [10.473, 5.939, 12.999], [10.418, 2.801, 13.328], [6.259, 5.189, 15.074], [0.281, 2.659, 12.019], [7.335, 9.063, 14.959], [3.751, 7.94, 14.717], [7.442, 8.264, 13.818], [8.475, 7.478, 13.444], [2.896, 1.489, 15.593], [1.456, 3.5, 15.058], [8.835, 0.074, 17.36], [0.434, 3.821, 14.131], [3.278, 9.614, 17.479], [6.203, 5.817, 13.747], [8.337, 9.069, 15.891]]}, "run_times": ["melt and quench of 2 cells with the learned potential PET-MAD, 64 runs (162 atoms): 2,270 to 5,914 s each on 4 vCPUs (AMD EPYC, Intel Xeon).", "r²SCAN relaxation, 128 runs (162 atoms): 100 to 643 s each on 16 vCPUs (AMD EPYC, Intel Xeon).", "HSE06 single point, 4 runs (162 atoms): 391 to 588 s each on 16 vCPUs (AMD EPYC)."]}